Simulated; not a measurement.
{"formula": "SrMg4Ge3", "space_group": "P4/mmm", "property": "relaxed structure and formation energy", "method": {"name": "r²SCAN", "program": "dft", "known_error": "On alloys and other crystals with few anions or none in our tests, it missed measured formation enthalpies by 0.05 eV per atom and volumes by 1.5% on average. Its competing phases and elements may have used any of our builds. Put on one zero, their energies agreed within 0.13 meV per atom in nine of ten, but about one magnetic run in fifty ended in another state."}, "notes": ["A learned potential took the relaxation's first steps, and DFT finished it. No distortion of lower symmetry was looked for, except any that an order of spins or orbitals brings, so the crystal may be unstable against one.", "The hull is built from a list of measured and predicted phases of these elements, in the same method. Most of those were relaxed by a learned potential and then loosely by DFT, which in a few left the potential's cell as it was.", "The states at the Fermi level are averaged over about 0.1 eV.", "A label such as Ge1 counts that element's sites, in the structure's order.", "The formation energy is relative to fcc Sr (ferromagnetic in r²SCAN, unlike the real metal; the moments lower that metal by about 8 meV per Sr atom), hcp Mg and diamond Ge.", "Our list of phases has no other structure of this formula, so none was compared."], "structure": {"cell": {"a": 4.536, "c": 8.779}, "sites": [["Sr", "1a", 0, 0, 0], ["Mg", "4i", 0, 0.5, 0.3186], ["Ge", "1b", 0, 0, 0.5], ["Ge", "2h", 0.5, 0.5, 0.1453]], "relaxed_in": "r²SCAN", "before_relaxation": {"source": "a calculated one, made by putting other elements into a structure from the Materials Project or the Crystallography Open Database and relaxing it with the learned potential PET-OMat", "space_group": "P4/mmm", "cell": {"a": 4.583, "c": 8.808}, "sites": [["Sr", "1a", 0, 0, 0], ["Mg", "4i", 0, 0.5, 0.3182], ["Ge", "1b", 0, 0, 0.5], ["Ge", "2h", 0.5, 0.5, 0.1449]]}}, "values": {"formation_energy_eV_per_atom": -0.461, "energy_above_hull_meV_per_atom": 0, "cohesive_energy_eV_per_atom": 3.0, "band_gap_eV": 0.0, "states_at_fermi_level_per_eV_per_atom": 0.1, "unenhanced_sommerfeld_coefficient_mJ_per_K2_per_mol_of_atoms": 0.24, "density_g_per_cm3": 3.7, "volume_Å3_per_atom": 22.58, "magnetic_order": "none", "dimensions_of_bonding": 3, "is_polar": false, "nearest_neighbours_Å": {"Ge–Ge": 2.55, "Mg–Ge": 2.73, "Sr–Ge": 3.45}, "neighbours": {"Sr": "8 Ge at 3.45 Å and 8 Mg at 3.60 Å", "Mg": "4 Ge (2 at 2.73 and 2 at 2.77 Å), 5 Mg (1 at 3.19 and 4 at 3.21 Å) and 2 Sr at 3.60 Å", "Ge1": "8 Mg at 2.77 Å [cube]", "Ge2": "1 Ge at 2.55 Å, 4 Mg at 2.73 Å and 4 Sr at 3.45 Å"}, "lowest_mixture_of_other_formulas": [{"formula": "SrMg2Ge2", "space_group": "I4/mmm", "share_of_atoms": 0.625, "formation_energy_eV_per_atom": -0.526, "structure_is_by_analogy": true}, {"formula": "Mg2Ge", "space_group": "Fm-3m", "share_of_atoms": 0.375, "formation_energy_eV_per_atom": -0.351, "structure_is_from": "the Materials Project"}], "energy_above_that_mixture_meV_per_atom": 0}, "notes_on_the_results": {"notes": ["The relaxed crystal is itself among the listed phases, one built by analogy with a form of BaMg₄Ge₃.", "No moments survive from a start with parallel spins.", "It has no gap, as the valence and conduction bands overlap, by at least 0.54 eV."]}, "run_times": {"relaxation_and_ground_state": ["The learned potential PET-MAD, first guess at the structure, which DFT may not use (8 atoms): 18 s on 4 vCPUs (AMD EPYC).", "r²SCAN single point, 4 runs (8 atoms): from 6 s (192 k-points, light settings) to 11 s (486 k-points) on 4 vCPUs (AMD EPYC), summing to 34 s.", "r²SCAN relaxation (8 atoms, 192 k-points, 5 steps): 9 s on 4 vCPUs (AMD EPYC).", "r²SCAN single point with band energies, 2 runs (8 atoms, 294 k-points): 6 s (bands at 10 k-points) and 14 s (bands at 126 k-points) on 4 vCPUs (AMD EPYC).", "r²SCAN single point with band energies (8 atoms, 294 k-points, bands at 369 k-points): 10 s on 16 vCPUs (AMD EPYC).", "Together these used 8.1 vCPU-minutes."]}}